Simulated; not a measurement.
{"formula": "ScAlN2", "space_group": "Pmc2_1", "property": "point defect", "of": {"defect": "Fe on Sc's site"}, "method": {"name": "HSE06 supercell at one k-point, with the atoms held where r²SCAN left them after a search in PBEsol, and corrected for its size", "program": "VASP 6.6.1, with our DFT code for the band gap and the permittivities, and pydefect 0.10.1 for the correction", "known_error": "Twelve levels of V to Ni in five semiconductors, none an oxide or halide, lay 0.2 eV too near the valence band on average and up to 0.75."}, "notes": ["Charges from +3 to −3 were calculated, in a supercell of 64 atoms whose images lie 9.9 Å apart. There, at one mean-value k-point, away from Γ, VASP relaxed 34 defect structures with PBEsol, and then, with r²SCAN, the best at each charge that the defect held. A relaxation stops, often at its first step in the second functional, once it is predicted to gain under 4 meV more in the first or 8 meV in the second, and that gain is counted. One that runs out of steps may have up to 50 meV left. The size correction (after Kumagai and Oba) uses a static permittivity of 9.8 to 15.4 by axis.", "Where Fe has a partly filled d or f shell, its levels are less sure, since its structures and spins are r²SCAN's, and a hybrid too can misplace such a shell.", "Only the nearest neighbours are listed, so longer bonds may be left out.", "The remaining notes are on the crystal's structure and ground state.", "The gap in r²SCAN is typically 20 to 30% too narrow, by our tests."], "caution": "Some of these results are doubtful; see the notes after them.", "values": {"host_band_gap_eV": 4.22, "stable_charges": [1, 0, -1], "transition_levels": [{"charges": "+1/0", "above_valence_band_eV": 0.45, "below_conduction_band_eV": 3.77}, {"charges": "0/-1", "above_valence_band_eV": 2.64, "below_conduction_band_eV": 1.58}]}, "structure": {"cell": {"a": 3.323, "b": 5.904, "c": 4.952}, "sites": [["Sc", "2a", 0, 0.1755, 0], ["Al", "2b", 0.5, 0.3403, 0.4814], ["N", "2a", 0, 0.1831, 0.5643], ["N", "2b", 0.5, 0.3594, 0.1015]], "relaxed_in": "r²SCAN", "starting_structure": "an ordered model of a disordered alloy, made by putting other elements into a structure from the Materials Project or the Crystallography Open Database and relaxing it with the learned potential PET-OMat"}, "ground_state": {"method": "r²SCAN", "program": "our DFT code", "energy_above_hull_meV_per_atom": 197, "magnetic_order": "none"}, "notes_on_the_results": {"notes": ["VASP then ran HSE06 on seven of the defect's structures and on the perfect cell, with the atoms held. Those are the states that were stable in r²SCAN or might become so, and the hybrid hasn't tested any other charge. The valence-band top is the perfect cell's highest level, moved by r²SCAN's step from its k-point to the true top, and the gap of 4.2 eV is HSE06's by our DFT code.", "As the Fermi level rises through the gap, the defect's charge goes from +1 to 0, then −1. (+1/0) lies 0.45 eV above the valence-band top and 3.77 eV below the conduction-band bottom. (0/−1) lies 2.64 eV above the valence-band top and 1.58 eV below the conduction-band bottom.", "Counting from the valence-band top, the study from r²SCAN's energies, in the same gap, has (+3/+2) at 0.01 eV; (+2/+1) at 0.51 eV; (+1/0) at 0.93 eV; (0/−1) at 2.97 eV; (−1/−2) at 4.06 eV.", "At a charge of −1, with four unpaired electrons and 94% of the atoms' spin on one Fe, it has 4 N at 2.04 to 2.16 Å, where Sc had 4 N at 2.05 to 2.16 Å. At a charge of 0, with five unpaired electrons and 86% of the atoms' spin on one Fe, it has 4 N at 1.96 to 2.07 Å, where Sc had 4 N at 2.05 to 2.16 Å. At a charge of +1, with four unpaired electrons and 86% of the atoms' spin on one Fe, it has 4 N at 1.87 to 2.02 Å, where Sc had 4 N at 2.05 to 2.16 Å.", "HSE06 often makes so wide a gap too narrow, by a few tenths of an eV or, in the widest, by over 2 eV, so levels may lie further from one edge or both than is given, and one just inside the true gap may be missed.", "The remaining notes are on the crystal's structure and ground state.", "Another structure of this formula, one from the Materials Project in space group Pna2_1, lies 20 meV per atom below the crystal."]}, "run_times": {"this_property": ["Our DFT code, r²SCAN single point (8 atoms, 90 k-points): 6 s on 4 vCPUs (Intel Xeon).", "Our DFT code, HSE06 single point with band energies (8 atoms, 64 k-points, bands at 2 k-points): 16 s on 16 vCPUs (AMD EPYC).", "Our DFT code, r²SCAN single point with band energies (8 atoms, 250 k-points, bands at 4 k-points): 10 s on 4 vCPUs (Intel Xeon).", "Our DFT code, r²SCAN DFPT Γ-point phonons, permittivity and Born charges with their ground state (8 atoms, 90 k-points, further k-points of its own for the field's response): 10 s on 16 vCPUs (AMD EPYC).", "pydefect, finite-size charge corrections, 41 runs: 2 to 4 s each on 4 vCPUs, summing to 93 s.", "Its runs, timed or not, include those on the perfect crystal, and the semilocal search for the defect's structures."]}}